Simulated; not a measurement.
{"formula": "CuOsF7", "space_group": "Imma", "property": "magnetic ground state among collinear orders", "method": {"name": "r²SCAN+U (U = 3 eV on Cu)", "program": "dft", "known_error": "It can choose the wrong order, or give one to a crystal that really has none, and on three antiferromagnets of divalent Cu in our tests, r²SCAN with a U made the strongest coupling 1.3 to 1.9 times the measured one. Its competing phases and elements may have used any of our builds. Put on one zero, their energies agreed within 0.13 meV per atom in nine of ten, but about one magnetic run in fifty ended in another state."}, "notes": ["The moments are spins alone, and a site's is that within a sphere whose radius is about 0.4 of its atom's shortest bond. That holds only a third to three quarters of a 4d or 5d ion's spin.", "A label such as F2 counts that element's sites, in the structure's order.", "The values with spin–orbit coupling rest on a further run, with no atom moved and the spins started along c. All the others leave it out.", "With spin–orbit coupling a gap in r²SCAN+U is usually too narrow, so it needn't be nearer the real one than the gap without.", "The magnetic orders were compared without spin–orbit coupling, which is strong on Os, and can change which is lowest."], "caution": "Some of these results are doubtful; see the notes after them.", "values": {"magnetic_order": "antiferromagnetic", "kind_of_order_is_decided_in_this_method": true, "net_moment_μB_per_formula_unit": 0.0, "site_moments_μB": {"Cu": [0.8, -0.8], "Os": [1.36, -1.36], "F2": [0.17, -0.17], "F3": [0.11, -0.11, 0.07, -0.07]}, "with_spin_orbit": {"sizes_of_spin_moments_μB": {"Cu": 0.79, "Os": 1.32, "F": {"from": 0.0, "to": 0.16}}}, "without_it_on_the_same_k_points": {"sizes_of_spin_moments_μB": {"Cu": 0.8, "Os": 1.36, "F": {"from": 0.0, "to": 0.17}}}, "list_of_orders": [{"order": "the ground state's order (spins opposed in all of the Cu–Cu pairs at 3.51 Å, half of the Cu–Os pairs at 3.74 Å, all of the Os–Os pairs at 4.94 Å and all at 5.61 Å)", "energy_meV_per_magnetic_atom": -16.5}, {"order": "spins opposed in all of the Cu–Cu pairs at 3.51 Å, half of the Cu–Os pairs at 3.74 Å, none of the Os–Os pairs at 4.94 Å and all at 5.61 Å", "energy_meV_per_magnetic_atom": -16.1}, {"order": "spins opposed in all of the Cu–Cu pairs at 3.51 Å, half of the Cu–Os pairs at 3.74 Å, all of the Os–Os pairs at 4.94 Å and none at 5.61 Å", "energy_meV_per_magnetic_atom": -15.6}, {"order": "Cu opposed to Os (spins opposed in none of the Cu–Cu pairs at 3.51 Å, all of the Cu–Os pairs at 3.74 Å, none of the Os–Os pairs at 4.94 Å and none at 5.61 Å)", "energy_meV_per_magnetic_atom": -11.1}, {"order": "parallel spins", "energy_meV_per_magnetic_atom": 0}]}, "structure": {"cell": {"a": 7.041, "b": 11.169, "c": 6.938}, "sites": [["Cu", "4c", 0.25, 0.25, 0.25], ["Os", "4a", 0, 0, 0], ["F", "4e", 0, 0.25, 0.3301], ["F", "8h", 0, 0.0291, 0.7354], ["F", "16j", 0.1893, 0.1195, 0.0366]], "relaxed_in": "r²SCAN+U (U = 3 eV on Cu)", "starting_structure": "a guess, made by putting other elements into another crystal's structure, and relaxing or resizing it with learned potentials"}, "ground_state": {"method": "r²SCAN+U", "program": "dft", "energy_above_hull_meV_per_atom": 4}, "notes_on_the_results": {"notes": ["By their coarse meshes of k-points, the list's energies can be several meV off.", "Spins are opposed in all of the Cu–Cu pairs at 3.52 Å and in half of the Cu–Os pairs at 3.73 Å. The spins form alternating (110) layers, 3.0 Å apart. The pairs that F bridges at over 140° are Cu–F–Cu at 3.52 Å (145°), all opposed.", "This is the lowest state found from 12 collinear starts. The list's distances and energies, per Cu or Os atom, are from rougher runs with fewer k-points, on the structure relaxed from parallel spins. With the two compared states relaxed and with the full k-points, this state lies 17.6 meV per Cu or Os atom below parallel spins. In rougher runs, whose k-points may differ, another magnetic order lies only 1.4 meV per Cu or Os atom above the one that is given, and has a gap in r²SCAN+U that is about 0.3 eV narrower. The list leaves out further states, from −15.2 up.", "In its magnetic order, a distortion strains the crystal by up to 0.5% and shifts atoms by up to 0.02 Å, which is averaged out in the structure that is given. Before that averaging, Cu has 6 F (2 at 1.85, 2 at 2.10 and 2 at 2.14 Å).", "The electrons with a U may settle in several states, and this is the lowest that a search found in this cell.", "The crystal has moments on Os, which has no U, and in our tests on such compounds the gap in r²SCAN+U was typically a third of HSE06's."]}}